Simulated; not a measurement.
{"material": "amorphous SiO₂/largely crystalline HfO₂ with an oxide layer of La, at 10.9×10¹⁴ cations/cm²", "family": "thinner and thicker dipole layers between amorphous silica and largely crystalline hafnia", "design": {"dopant": "La", "codopant": null, "share": 50, "cations": 12}, "added_cations_1e14_per_cm2": {"La": 10.88}, "method": "Learned potentials made this structure. NEP89 quenched the two films, and PET-MAD relaxed them, and then, with every mass set to 25 u, melted the middle of the stack at 5000 K, held it at 3200 K for 4.5 ps, cooled it to 1400 K in 9 ps and then to 100 K, and relaxed it. r²SCAN at 500 eV (PAW, Γ point, dipole correction) then relaxed it for up to 12 steps, towards 0.12 eV/Å. Atoms tagged 0 stayed where the potentials put them, and those tagged 2 moved as one body. The undoped stacks' and crystalline oxides' values were calculated beforehand in the DFT code, with the same PAW files. A threshold shift is the vacuum step of a blank, which is the same stack with a layer of HfO₂, less this stack's. The blank's layer has as many cations as this one. What HSE06 adds to the blank is taken from a blank with eight. No cell was tested for whether bonds still join the silica to the hafnia.", "check_against_measurements": "At this dose the method failed its check. With La, Al and Y, mean shifts from the blank were 0.37 V off, where predicting no shift gives 0.29, though the three came out in the measured order. From the stack with no layer, which wasn't the check's zero, they were 0.20 V off. The measured values were interpolated or scaled from other doses, and the other elements and quantities are unchecked at this one. Measured with La alone, in other stacks: −55 mV for each 10¹⁴/cm² (Suarez-Segovia et al., IEEE Electron Device Letters), and −0.35 V from a cap of unknown dose (Sato et al., VLSI Symposium 2008).", "limits": "There is no silicon channel, gate metal or fixed charge, and the layer was put at the interface by hand. The potentials have no explicit long-range electrostatics. PET-MAD's energies favour large dipoles more than r²SCAN's do, so it probably exaggerates differences between layers. The slab's free faces can set its gap. The melt's height is fixed by an assumed volume for each oxide, which the added thickness mostly repeats.", "note": "This is one small glass. Its step scatters from glass to glass by 0.6 to 1.2 V, depending on the layer, so only the mean of many is a prediction. A state's shares are as the DFT code divides it among the atoms, and another division would give other shares.", "zero_of_the_shifts": "The blank only adds HfO₂ to HfO₂, which should shift nothing, yet its vacuum step lies 0.41 ± 0.05 V from that of the stack with no layer, for an unknown cause. So the zero of these shifts is unsure by about that much, and those from the blank were mostly more negative than the measured ones.", "threshold_shift_of_all_cells_V": {"mean": -0.911, "standard_error": 0.063, "cells": 128, "mean_from_the_stack_with_no_layer": -0.501}, "r2SCAN": {"vacuum_step_hafnia_less_silica_eV": -0.392, "slab_gap_eV": 4.109, "highest_filled_state_shares": {"Si": 0.0, "O": 0.95, "Hf": 0.04, "La": 0.0}, "lowest_empty_state_shares": {"Si": 0.03, "O": 0.47, "Hf": 0.02, "La": 0.48}, "threshold_shift_V": -1.213, "largest_force_left_eV_per_angstrom": 0.069, "dopants": {"La": {"effective_coordination_number": 5.19, "oxygen_bond_angstrom": 2.415, "share_of_its_oxygens_on_Si": 0.44, "share_of_its_oxygens_on_Hf": 0.35}}, "Si_O_Si_bridges": 42, "oxygens_on_one_Si": 12, "O_O_bonds": 0}, "structure_from_the_learned_potentials": {"cell_angstrom": [10.5, 10.5, 31.0], "elements": "Si Si Si O Si O Si O O O O Si Si Si Si O O Si O Si Si O O Si O Si O O Si O O Si O Si O Si Si O Si Si Si O O O O O O O O Si O O O O Si O O O O O O O O O O O O O O O O O O Hf Hf O O O O O O O O O Hf O O O O O O O O Hf O O O Hf O Hf O O Hf O Hf Hf Hf O O O Hf O O Hf Hf O O Hf O O Hf Hf O O O Hf Hf O O Hf Hf O Hf O O O O Hf Hf O O Hf O O O O O La La La O La La La O O O O O O O O O La O La O La La O O La La O", "tags": "101111000111011101011101101001101000010001110000010101001001000001010111211112112111222122212111221211221122222222112222112121111211212112121221111111111111111111111111111111", "positions_angstrom": [[0.722, 9.171, 14.668], [4.583, 10.281, 6.187], [4.551, 6.515, 10.486], [8.799, 2.085, 12.314], [9.58, 8.494, 12.164], [7.961, 3.488, 10.22], [7.96, 3.932, 8.572], [3.571, 0.845, 5.429], [2.392, 4.998, 7.691], [2.935, 3.342, 10.68], [5.782, 7.129, 9.622], [8.959, 5.653, 11.869], [2.43, 1.911, 5.946], [4.595, 2.079, 13.132], [4.542, 3.374, 10.382], [2.893, 0.885, 9.991], [4.439, 0.126, 7.79], [2.368, 1.899, 11.198], [9.932, 1.533, 7.445], [10.256, 2.874, 12.519], [8.01, 1.902, 10.864], [8.041, 8.85, 12.573], [4.771, 2.489, 8.967], [3.596, 8.117, 14.967], [4.976, 4.923, 10.463], [3.667, 1.329, 8.591], [3.125, 6.579, 9.774], [2.744, 3.464, 5.518], [8.448, 7.494, 6.744], [9.773, 6.915, 12.625], [6.775, 0.902, 11.077], [3.612, 7.319, 6.474], [7.602, 5.59, 12.724], [7.721, 10.218, 6.005], [0.664, 5.128, 5.825], [2.115, 6.365, 8.522], [6.062, 6.389, 8.212], [9.992, 4.401, 12.017], [2.249, 4.91, 6.066], [8.604, 1.15, 8.299], [9.87, 1.815, 5.841], [3.171, 1.457, 12.551], [9.949, 8.508, 10.567], [8.839, 6.182, 10.291], [9.361, 3.34, 5.504], [0.924, 1.578, 5.376], [7.606, 2.42, 8.114], [9.434, 7.773, 8.021], [8.337, 8.736, 5.703], [9.83, 7.247, 9.509], [4.711, 6.505, 7.352], [2.338, 8.992, 14.388], [7.852, 10.403, 7.618], [0.027, 9.364, 13.165], [9.651, 4.77, 6.247], [9.295, 4.494, 7.82], [0.692, 6.434, 9.252], [6.132, 10.405, 5.66], [3.072, 6.178, 5.418], [0.778, 1.562, 18.203], [4.128, 8.732, 5.888], [7.008, 7.414, 7.437], [8.808, 6.131, 5.913], [6.715, 4.896, 8.202], [2.352, 7.602, 7.483], [0.13, 7.833, 15.407], [8.712, 0.802, 5.262], [5.492, 0.851, 13.668], [2.51, 1.845, 7.573], [9.005, 1.064, 9.848], [5.051, 8.687, 14.455], [0.811, 2.101, 11.516], [8.7, 1.606, 25.665], [3.207, 6.825, 21.517], [8.453, 10.358, 21.597], [1.793, 6.78, 19.873], [4.522, 10.422, 20.052], [8.67, 3.357, 23.71], [6.656, 1.86, 16.279], [7.27, 1.604, 21.948], [1.015, 8.592, 25.738], [4.584, 8.592, 21.979], [7.287, 5.07, 21.737], [2.05, 5.136, 21.797], [4.824, 5.094, 24.195], [8.703, 8.598, 25.674], [8.667, 10.346, 23.718], [9.722, 6.89, 20.095], [5.944, 3.348, 23.898], [3.454, 1.599, 25.677], [8.673, 6.856, 23.709], [4.54, 3.261, 20.1], [0.7, 6.851, 23.909], [3.131, 3.353, 21.577], [6.357, 5.856, 15.297], [9.816, 1.597, 21.972], [3.455, 8.59, 25.665], [7.414, 6.848, 25.291], [1.718, 3.378, 20.066], [10.08, 5.102, 24.196], [7.067, 10.461, 20.011], [7.897, 9.601, 15.846], [7.408, 3.352, 25.291], [3.421, 6.828, 23.717], [8.377, 6.852, 21.584], [3.175, 10.326, 21.59], [10.08, 8.597, 24.208], [3.414, 10.351, 23.72], [3.415, 3.339, 23.711], [3.453, 5.085, 25.671], [10.08, 1.6, 24.203], [1.013, 1.6, 25.733], [1.01, 5.1, 25.729], [7.411, 10.35, 25.299], [5.844, 8.664, 20.27], [9.818, 5.079, 22.009], [0.692, 3.35, 23.912], [2.165, 10.346, 25.308], [6.264, 8.595, 25.722], [0.693, 10.347, 23.925], [8.427, 3.327, 21.608], [5.805, 5.056, 20.304], [6.259, 5.099, 25.72], [2.072, 8.539, 21.776], [8.7, 5.106, 25.662], [0.571, 5.085, 20.314], [5.843, 1.591, 20.525], [9.816, 8.61, 22.058], [6.133, 8.851, 18.161], [2.163, 6.842, 25.302], [0.582, 8.536, 20.364], [9.735, 10.238, 20.023], [4.823, 1.599, 24.2], [7.294, 8.624, 21.736], [6.261, 1.605, 25.724], [4.563, 1.568, 22.089], [4.524, 6.854, 19.918], [4.831, 8.594, 24.198], [0.598, 1.629, 20.243], [5.939, 10.349, 23.914], [9.681, 3.376, 20.006], [2.164, 3.346, 25.299], [5.946, 6.844, 23.9], [4.565, 5.116, 21.985], [2.741, 4.527, 16.82], [4.435, 3.251, 14.229], [4.66, 7.216, 11.911], [5.568, 6.836, 17.263], [1.565, 6.599, 17.218], [2.113, 10.285, 17.639], [9.286, 3.026, 16.476], [5.215, 5.423, 13.455], [8.252, 7.229, 14.798], [5.568, 10.391, 16.195], [0.468, 10.496, 15.588], [8.151, 6.83, 17.095], [3.546, 8.41, 16.623], [2.058, 1.573, 21.749], [3.669, 1.327, 16.778], [0.102, 2.713, 14.066], [1.787, 10.304, 20.006], [7.066, 3.24, 19.976], [3.506, 6.531, 14.814], [8.456, 4.376, 18.026], [0.233, 5.034, 18.152], [1.101, 2.995, 16.439], [5.955, 4.84, 18.216], [4.763, 3.337, 16.669], [8.679, 1.352, 15.076], [5.215, 2.848, 11.786], [7.006, 6.852, 19.956], [5.896, 9.579, 12.172], [8.637, 8.898, 17.985], [0.543, 8.558, 18.25]]}, "structure_after_r2SCAN": {"cell_angstrom": [10.5, 10.5, 31.0], "elements": "Si Si Si O Si O Si O O O O Si Si Si Si O O Si O Si Si O O Si O Si O O Si O O Si O Si O Si Si O Si Si Si O O O O O O O O Si O O O O Si O O O O O O O O O O O O O O O O O O Hf Hf O O O O O O O O O Hf O O O O O O O O Hf O O O Hf O Hf O O Hf O Hf Hf Hf O O O Hf O O Hf Hf O O Hf O O Hf Hf O O O Hf Hf O O Hf Hf O Hf O O O O Hf Hf O O Hf O O O O O La La La O La La La O O O O O O O O O La O La O La La O O La La O", "tags": "101111000111011101011101101001101000010001110000010101001001000001010111211112112111222122212111221211221122222222112222112121111211212112121221111111111111111111111111111111", "positions_angstrom": [[0.833, 9.072, 14.441], [4.583, 10.281, 6.187], [4.542, 6.491, 10.47], [8.838, 2.083, 12.283], [9.628, 8.448, 12.038], [7.977, 3.493, 10.21], [7.96, 3.932, 8.572], [3.571, 0.845, 5.429], [2.392, 4.998, 7.691], [2.937, 3.303, 10.673], [5.768, 7.134, 9.613], [8.997, 5.58, 11.75], [2.43, 1.911, 5.946], [4.625, 1.977, 13.096], [4.539, 3.352, 10.381], [2.915, 0.837, 9.965], [4.439, 0.126, 7.79], [2.38, 1.846, 11.168], [9.932, 1.533, 7.445], [10.322, 2.847, 12.416], [8.027, 1.902, 10.846], [8.096, 8.803, 12.426], [4.771, 2.489, 8.967], [3.716, 8.025, 14.718], [4.963, 4.903, 10.415], [3.667, 1.329, 8.591], [3.116, 6.593, 9.768], [2.744, 3.464, 5.518], [8.448, 7.494, 6.744], [9.815, 6.859, 12.472], [6.779, 0.923, 10.998], [3.612, 7.319, 6.474], [7.653, 5.483, 12.604], [7.721, 10.218, 6.005], [0.664, 5.128, 5.825], [2.115, 6.365, 8.522], [6.062, 6.389, 8.212], [10.072, 4.362, 11.874], [2.249, 4.91, 6.066], [8.604, 1.15, 8.299], [9.87, 1.815, 5.841], [3.179, 1.411, 12.519], [9.999, 8.488, 10.457], [8.822, 6.141, 10.191], [9.361, 3.34, 5.504], [0.924, 1.578, 5.376], [7.606, 2.42, 8.114], [9.434, 7.773, 8.021], [8.337, 8.736, 5.703], [9.842, 7.204, 9.465], [4.711, 6.505, 7.352], [2.466, 8.956, 14.193], [7.852, 10.403, 7.618], [0.124, 9.318, 12.968], [9.651, 4.77, 6.247], [9.295, 4.494, 7.82], [0.686, 6.371, 9.218], [6.132, 10.405, 5.66], [3.072, 6.178, 5.418], [0.986, 1.411, 17.904], [4.128, 8.732, 5.888], [7.008, 7.414, 7.437], [8.808, 6.131, 5.913], [6.715, 4.896, 8.202], [2.352, 7.602, 7.483], [0.284, 7.704, 15.125], [8.712, 0.802, 5.262], [5.528, 0.723, 13.53], [2.51, 1.845, 7.573], [9.03, 1.068, 9.835], [5.178, 8.554, 14.215], [0.812, 2.017, 11.401], [9.042, 1.371, 25.328], [3.522, 6.601, 21.194], [8.792, 10.128, 21.269], [2.127, 6.569, 19.554], [4.882, 10.185, 19.765], [9.012, 3.122, 23.374], [6.879, 1.631, 16.146], [7.611, 1.36, 21.62], [1.357, 8.357, 25.402], [4.912, 8.351, 21.67], [7.637, 4.84, 21.465], [2.388, 4.9, 21.462], [5.166, 4.859, 23.858], [9.045, 8.363, 25.338], [9.009, 10.11, 23.382], [10.05, 6.639, 19.75], [6.286, 3.112, 23.562], [3.796, 1.364, 25.34], [9.015, 6.621, 23.372], [4.87, 3.005, 19.727], [1.042, 6.615, 23.572], [3.477, 3.113, 21.229], [6.425, 5.733, 15.13], [10.151, 1.367, 21.648], [3.797, 8.354, 25.328], [7.756, 6.612, 24.954], [2.07, 3.146, 19.724], [10.422, 4.867, 23.859], [7.419, 10.213, 19.674], [8.089, 9.399, 15.619], [7.75, 3.117, 24.954], [3.763, 6.593, 23.38], [8.734, 6.618, 21.266], [3.502, 10.107, 21.254], [10.422, 8.362, 23.871], [3.756, 10.116, 23.383], [3.757, 3.103, 23.374], [3.795, 4.85, 25.334], [10.422, 1.365, 23.866], [1.355, 1.365, 25.396], [1.352, 4.865, 25.392], [7.753, 10.114, 24.962], [6.17, 8.43, 20.001], [10.171, 4.86, 21.684], [1.034, 3.115, 23.576], [2.507, 10.11, 24.972], [6.606, 8.36, 25.386], [1.035, 10.112, 23.588], [8.771, 3.1, 21.29], [6.158, 4.829, 20.047], [6.601, 4.863, 25.383], [2.406, 8.323, 21.445], [9.042, 4.871, 25.325], [0.925, 4.857, 19.983], [6.195, 1.353, 20.202], [10.16, 8.367, 21.719], [6.37, 8.585, 17.893], [2.505, 6.606, 24.965], [0.918, 8.312, 20.034], [10.071, 10.012, 19.704], [5.165, 1.364, 23.864], [7.64, 8.401, 21.43], [6.603, 1.37, 25.387], [4.902, 1.356, 21.751], [4.86, 6.632, 19.624], [5.173, 8.358, 23.861], [0.917, 1.414, 19.938], [6.281, 10.114, 23.578], [10.027, 3.178, 19.707], [2.506, 3.111, 24.963], [6.288, 6.609, 23.563], [4.889, 4.864, 21.661], [3.12, 4.483, 16.669], [4.493, 3.108, 14.23], [4.665, 7.157, 11.896], [5.597, 6.618, 17.09], [1.78, 6.452, 16.827], [2.242, 10.128, 17.261], [9.486, 2.922, 16.275], [5.256, 5.251, 13.348], [8.324, 7.11, 14.614], [5.782, 10.161, 16.025], [0.546, 10.374, 15.377], [8.459, 6.61, 16.83], [3.724, 8.281, 16.378], [2.391, 1.349, 21.427], [3.939, 1.068, 16.629], [0.275, 2.712, 13.928], [2.114, 10.092, 19.665], [7.393, 3.036, 19.699], [3.502, 6.448, 14.572], [8.713, 4.332, 17.784], [0.568, 4.799, 17.806], [1.318, 2.973, 16.274], [6.258, 4.656, 17.978], [4.989, 3.089, 16.681], [8.86, 1.226, 14.94], [5.22, 2.85, 11.785], [7.347, 6.609, 19.683], [5.942, 9.49, 12.01], [8.887, 8.68, 17.734], [0.808, 8.333, 17.939]]}, "run_times": ["melt and quench of 2 cells with the learned potential PET-MAD, 64 runs (174 atoms): 2,395 to 6,739 s each on 4 vCPUs (AMD EPYC, Intel Xeon).", "r²SCAN relaxation, 128 runs (174 atoms): 139 to 1,175 s each on 16 vCPUs (AMD EPYC, Intel Xeon).", "HSE06 single point, 4 runs (174 atoms): 492 to 1,382 s each on 16 vCPUs (AMD EPYC, Intel Xeon)."]}